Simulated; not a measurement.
{"formula": "BaAu4Sn6", "space_group": "P-6m2", "property": "Bader charges", "method": {"name": "r²SCAN, with Bader's analysis of the density", "program": "our DFT code", "known_error": "In our tests on over 100 crystals, our DFT code's and VASP's mean charges of an element differed by 0.01 e in the median, and by about 0.3 e at most, in perchlorates, where our DFT code's match a calculation with all the electrons."}, "notes": ["Sites are numbered by element in the order of the structure's list, and are given only where an element's atoms differ by 0.05 e or more.", "A Bader charge is not an oxidation state: in a salt it's usually smaller, and in an alloy it also counts how the atoms share the space.", "Our own script averages the atoms' charges, and gives any maximum of the density on a bond between two like atoms of a non-metal or metalloid to those atoms.", "Electrons between the atoms, as in an electride, count as an atom's unless the density has a maximum there.", "The values leave out spin–orbit coupling."], "values": {"mean_charges_e": {"Ba": 1.33, "Au": -0.91, "Sn": 0.39}, "charges_of_unlike_sites_e": {"Au1": -0.98, "Au2": -0.89, "Sn1": 0.41, "Sn2": 0.36}, "mean_basin_volumes_Å3": {"Ba": 27.1, "Au": 26.5, "Sn": 23.5}}, "structure": {"cell": {"a": 8.483, "c": 4.4}, "sites": [["Ba", "1a", 0, 0, 0], ["Au", "1c", "1/3", "2/3", 0], ["Au", "3k", 0.8124, 0.1876, 0.5], ["Sn", "3j", 0.5372, 0.4628, 0], ["Sn", "3k", 0.2001, 0.7999, 0.5]], "relaxed_in": "r²SCAN", "starting_structure": "a calculated one from the Alexandria database"}, "ground_state": {"method": "r²SCAN", "program": "our DFT code", "energy_above_hull_meV_per_atom": 112, "magnetic_order": "none"}, "run_times": {"this_property": ["Our DFT code, r²SCAN single point with Bader charges (11 atoms, 396 k-points): 50 s on 4 vCPUs (AMD EPYC)."]}}